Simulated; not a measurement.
{"fragment": "HfH", "formula": "HfH", "face": "HfN(100)", "about": "Part of a network of reactions for the thermal atomic layer deposition of HfN on itself. The slab was cut from the crystal at rev-vdW-DF2's lattice (a = 4.529 Å), and is 6.9 Å thick, with its lowest 50% of atoms held and Hf and N outermost. In rev-vdW-DF2 it had the lowest surface energy of 6 endings with the film's own formula, of 6 low-index faces that aren't polar, each in its smallest cell. In rev-vdW-DF2's tests of this slab with Cl, CO and an adatom, a finer k-mesh than the energies' moved an energy of adsorption by up to 0.02 eV (1.1%), a wider cell (where the site was the same) by 0.01 eV (0.6%), and more held layers by 0.07 eV (3.0%), where the percentages are of those energies' mean size. Its low work function can bring the program's warning of density in the vacuum, but 7.5 Å more vacuum moved the energies of NH₃, NH₂ and Br by at most 0.001 eV (0.1% of their binding). Vibrations are taken on a rigid slab, so by the reduced mass the stretch of a bond to one of its N, other than H's, can be a quarter or more too low.", "method": "Plane-wave PAW DFT. rev-vdW-DF2 made the structures and vibrations, from starts that learned potentials proposed, and r²SCAN+rVV10, optB88-vdW and RPBE are single points on those structures. optB88-vdW is close kin to rev-vdW-DF2, so their agreement shows little, and RPBE has no dispersion, so it binds large fragments too weakly. A star marks what is adsorbed. Each fragment is alone in its cell on a clean face, where a film that grows is crowded and rough. Energies are electronic, with no zero-point energy unless they say so. The slab is Hf40N40, with its lowest 40 atoms held, in a cell of 1.03 nm² by 25 Å, with a dipole correction. Its k-mesh is 2×2 shifted for structures and 3×3 for energies, which are extrapolated from a Gaussian smearing of 0.2 eV. Each energy had a search for lower electronic states. rev-vdW-DF2's also tested for a magnet, and the other methods have spin only where it found one. Free molecules and solids were relaxed in rev-vdW-DF2 too, in cells and meshes of their own, and each method has one cutoff for them and the slab. Atoms count as bonded within 1.22 times the sum of their covalent radii plus 0.1 Å, and hollows of different stacking aren't told apart. Wavenumbers are with the slab held still, so by the reduced mass the stretch of a bond to one of its atoms is too low, by up to about half where that atom is much the lighter.", "search": "The learned potential PET-MAD relaxed 32 starts, which were made by docking it at random sites. It then tried 16 changes to the lowest. Another learned potential relaxed 48 more starts. DFT relaxed 2 of the proposed structures.", "known_errors": ["Against 9 binding energies of H, O and small molecules on Ru, Rh and Ir, derived from measurements, the mean absolute error was 0.33 eV (29% of the mean size) in rev-vdW-DF2, 0.49 (43%) in r²SCAN+rVV10, 0.33 (29%) in optB88-vdW and 0.29 (25%) in RPBE. In rev-vdW-DF2, all of them were too strong. RPBE's error is mostly that of NH₃ and two alkanes, which it binds too weakly or not at all. In rev-vdW-DF2, 7 differences between them of over 0.2 eV (0.61 on average) were 25% off, and 100% had the right sign. So rev-vdW-DF2 missed our pass mark (0.2 eV and 25%, with differences under 50% off and 85% right in sign). Trends between faces are barely tested. No measured case had a halogen, a precursor or a large ligand, or was on Mo or a compound.", "In all 26 whole reactions that were checked against tabulated enthalpies (of metal halides, carbonyls and RuO₄), all four methods put the way from the gaseous precursor to the film too far uphill, by a mean 1.6 to 1.9 eV a molecule (47% to 57% of the mean size). Their spread doesn't show this error, and how it's shared among the steps is unknown.", "A random 75 early fragments were searched again, about three times as hard and from another seed. In rev-vdW-DF2 that found a state over 0.1 eV lower (3% of a mean formation energy) in 6 of them, by at most 0.8 eV. The larger ones among them had had about 50 to 65 starts on PET-MAD, where later ones have 112."], "formation_energy_eV": {"reaction": "Hf(solid) + 0.5 H2(g) → HfH*", "rev-vdW-DF2": 1.25, "r²SCAN+rVV10": 1.11, "optB88-vdW": 1.11, "RPBE": 1.47, "range": "0.36 eV, 29% of their mean size (0.14 eV without RPBE)", "signs": "agree"}, "in_rev-vdW-DF2": {"bonded": "Hf to 4 Hf and 1 N; H to 1 Hf", "bonds_to_the_slab_Å": {"Hf1–N(s)": [2.07], "Hf1–Hf(s)": [3.05, 3.09, 3.09, 3.12], "H2–Hf(s)": [2.01]}, "own_bonds_Å": {"Hf1–H2": 1.98}, "bader_charge_e": -0.06, "bader_charges_e": {"Hf1": 0.57, "H2": -0.62}, "work_function_eV": {"clean": 2.87, "with_it": 2.98}, "d_band_centre_of_the_bonded_atoms_when_clean_eV": 1.44, "moment_of_the_cell_μB": 0.62, "largest_move_of_a_slab_atom_Å": 0.12, "wavenumbers_cm-1": "61 81 149 497 1049 1321", "poses_and_their_eV_above_it_on_the_structures_mesh": [["Hf to 4 Hf and 1 N; H to 1 Hf", 0.0], ["Hf to 4 Hf and 1 N", 0.69]], "structure_Å": "Hf1 0.00 0.00 2.01; H2 -0.88 -1.77 1.94; Hf(s) 1.01 2.02 -0.04; Hf(s) 2.05 -1.07 -0.04; Hf(s) -2.08 1.00 -0.04; Hf(s) -1.06 -2.11 -0.03; N(s) -0.02 -0.05 -0.06"}, "run_times": ["a search for a fragment's poses with the learned potential PET-MAD (82 atoms): 113 s on 16 vCPUs (Intel Xeon).", "relaxations with a learned potential, and not DFT (82 atoms): 11 s on one shared H100.", "rev-vdW-DF2 relaxation of a slab, 3 runs (80 to 82 atoms): 41 to 458 s each on 16 vCPUs (AMD EPYC, Intel Xeon).", "rev-vdW-DF2 single point on a slab, with a search for lower electronic states, 3 runs (80 to 82 atoms): 50 to 1,478 s each on 16 vCPUs (AMD EPYC, Intel Xeon).", "r²SCAN+rVV10 single point on a slab, with a search for lower electronic states, 2 runs (80 to 82 atoms): 185 to 1,267 s each on 16 vCPUs (AMD EPYC, Intel Xeon).", "optB88-vdW single point on a slab, with a search for lower electronic states, 2 runs (80 to 82 atoms): 68 to 824 s each on 16 vCPUs (AMD EPYC, Intel Xeon).", "RPBE single point on a slab, with a search for lower electronic states, 2 runs (80 to 82 atoms): 60 to 462 s each on 16 vCPUs (AMD EPYC).", "rev-vdW-DF2 force constants of an adsorbate by finite differences in the DFT code (82 atoms): 805 s on 16 vCPUs (Intel Xeon)."]}